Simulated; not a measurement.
{"formula": "SrIn2", "space_group": "P6_3/mmc", "property": "plasma frequency and Fermi velocity", "method": {"name": "r²SCAN", "program": "The DFT code and BoltzTraP2 26.3.1", "known_error": "In our tests on 28 metals, its plasma frequencies missed the measured ones by 13% in the median and were mostly too high, most of all in the magnets Fe and FeSn, at 1.7 and 2.6 times the measured."}, "notes": ["BoltzTraP2 interpolated the bands from 1524 irreducible k-points. The sums over the Fermi surface are at 300 K, without spin–orbit coupling. The plasma frequency is Drude's, unscreened. All electrons are taken to have one mean free path λ, which isn't calculated. Correlations that make electrons heavier are left out."], "caution": "Some of these results are doubtful; see the notes after them.", "structure": {"cell": {"a": 5.037, "c": 8.135}, "sites": [["Sr", "2b", 0, 0, 0.25], ["In", "4f", "1/3", "2/3", 0.0471]], "relaxed_in": "r²SCAN", "starting_structure": "a calculated one from the Materials Project"}, "values": {"plasma_frequency_eV": 1.53, "rms_fermi_velocity_1e5_m_per_s": 5.07, "resistivity_times_mean_free_path_1e-16_ohm_m2": 113, "lowest_plasma_frequency_eV": 1.09, "highest_plasma_frequency_eV": 1.71, "resistivity_times_mean_free_path_along_best_axis_1e-16_ohm_m2": 92.7, "resistivity_times_mean_free_path_along_worst_axis_1e-16_ohm_m2": 203}, "ground_state": {"method": "r²SCAN", "program": "dft", "energy_above_hull_meV_per_atom": 0, "magnetic_order": "none"}, "notes_on_the_results": {"notes": ["The plasma frequency is 1.71 eV in the ab plane and 1.09 along c, with a root mean square of 1.53.", "The resistivity times λ is 92.7 × 10⁻¹⁶ Ω m² in the ab plane and 203 along c, with a harmonic mean of 113.", "A check of the slopes at some points suggests that the interpolation makes the plasma frequency about 6% too low.", "The remaining notes are on the crystal's structure and ground state.", "Learned potentials relaxed some other structures of this formula and put them higher, and DFT didn't calculate them, so one may still be lower."]}, "run_times": {"this_property": ["r²SCAN single point with band energies, 2 runs (6 atoms, 320 k-points): 9 s (bands at 48 k-points) and 9 s (bands at 105 k-points) on 4 vCPUs.", "r²SCAN single point with band energies, 7 runs (6 atoms, 320 k-points): from 6 s (bands at 320 k-points) to 25 s (bands at 1,524 k-points) on 16 vCPUs, summing to 81 s.", "BoltzTraP2, band interpolation and Boltzmann transport, 5 runs (6 atoms, 5 bands): from 5 s (48 irreducible k-points) to 27 s (1,524 irreducible k-points) on 4 vCPUs (AMD EPYC), summing to 57 s.", "Together these used 27 vCPU-minutes."]}}